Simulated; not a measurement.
{"formula": "Ba3Al3N5", "space_group": "P-1", "property": "band gap", "method": {"name": "HSE06, without phonons or spin–orbit coupling, but for the values that name the coupling", "program": "dft", "known_error": "In our tests on 150 semiconductors to which it gave 1 to 4 eV, HSE06 missed the measured gap by 0.3 eV on average, and was up to about 1 eV too narrow in ionic ones."}, "notes": ["HSE06's band edges were sought on its k-mesh, at points where the ground state's bands lie at or near their edges, and where its own levels pointed to a narrower gap. So a place that symmetry doesn't fix is usually taken from those bands, and is only rough.", "Coordinates of k are in the reciprocal axes of the conventional cell."], "values": {"band_gap_eV": 2.8, "gap_type": "indirect", "valence_top_at": "near k = (0.04, −0.37, 0.48)", "conduction_bottom_at": "zone-boundary point k = (0.5, 0.5, −0.5)", "least_direct_gap_eV": 2.94, "least_direct_gap_at": "zone-boundary point k = (0, 0.5, −0.5)", "band_gap_with_spin_orbit_eV": 2.8}, "structure": {"cell": {"a": 5.876, "b": 7.566, "c": 8.786, "alpha": 108.76, "beta": 100.74, "gamma": 96.78}, "sites": [["Ba", "2i", 0.1625, 0.1581, 0.217], ["Ba", "2i", 0.1647, 0.3558, 0.882], ["Ba", "2i", 0.3096, 0.9285, 0.6107], ["Al", "2i", 0.1966, 0.47, 0.5806], ["Al", "2i", 0.4017, 0.6077, 0.2933], ["Al", "2i", 0.4157, 0.8195, 0.9772], ["N", "2i", 0.1317, 0.5475, 0.39], ["N", "2i", 0.2806, 0.0154, 0.9223], ["N", "2i", 0.3142, 0.7185, 0.1314], ["N", "2i", 0.3189, 0.2438, 0.5448], ["N", "2i", 0.4361, 0.6115, 0.7812]], "relaxed_in": "r²SCAN", "starting_structure": "a calculated one from the Materials Project"}, "ground_state": {"method": "r²SCAN", "program": "dft", "energy_above_hull_meV_per_atom": 42, "band_gap_eV": 2.11, "magnetic_order": "none"}, "notes_on_the_results": {"notes": ["Spin–orbit coupling doesn't change the gap in r²SCAN on this structure, and so is taken not to change HSE06's."]}, "run_times": {"this_property": ["HSE06 single point with band energies (22 atoms, 36 k-points, bands at 9 k-points): 36 s on 16 vCPUs (AMD EPYC).", "r²SCAN+SOC single point with band energies (22 atoms, 36 k-points, with a search for the band edges over many further k-points): 22 s on 16 vCPUs (AMD EPYC).", "Together these used 15 vCPU-minutes.", "Of these, the runs added for a study of the band edges with spin–orbit coupling (methods run: r²SCAN+SOC) used 5.9 vCPU-minutes.", "A calculation may also rest on runs that weren't added for it."]}}